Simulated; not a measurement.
{"formula": "Cs4Sb2O5", "space_group": "Cm", "property": "Seebeck coefficient against doping and temperature", "of": {"carriers": "electrons"}, "method": {"name": "Boltzmann equation at a constant relaxation time, on r²SCAN's bands with spin–orbit coupling and without rVV10", "program": "The DFT code and BoltzTraP2 26.3.1", "known_error": "In our only tests with gaps over 1 eV in r²SCAN, on three oxides and TiCoSb, whose gaps reach 2.2 eV, it fell short of all 14 measured coefficients, typically by a third. Our checks add no k-points between the lines that a note describes, so a value can occasionally be off by several times what they show, above all where many bands cross near an edge, as in a supercell."}, "notes": ["Each mass is that of one parabolic band with as many electrons and the same conductivity or Seebeck coefficient.", "The values without an axis are for grains of all orientations side by side. In so low a symmetry the axes are the conductivity's principal ones, which are found anew at each doping and temperature.", "While one sign of carrier conducts, the coefficient depends on how the relaxation time changes with energy, and not on its length. The second set of values has scattering in proportion to the density of states, which in doped crystals missed measurements by more, nearly always falling short, and sometimes had the wrong sign.", "Doping only moves the Fermi level in the static crystal's bands, which is crude at 10²¹ per cm³. Phonon drag and polarons are left out, and whether the crystal can be so doped or so heated isn't calculated.", "The remaining notes are on the crystal's structure and ground state.", "A real form can lie above another if it is made at high pressure or temperature. DFT can also misrank two forms, as r²SCAN puts rutile above anatase, and hcp Co above bcc.", "The gap in r²SCAN+rVV10 is typically 20 to 30% too narrow, by our tests."], "caution": "Some of these results are doubtful; see the notes after them.", "values": {"net_doping_per_cm3": [1e+18, 1e+19, 1e+20, 1e+21], "seebeck_coefficient_microvolt_per_K": {"300 K": [-588, -392, -213, -89], "600 K": [-710, -513, -319, -146], "900 K": [-762, -563, -366, -177]}, "seebeck_coefficient_with_scattering_by_density_of_states_microvolt_per_K": {"300 K": [-497, -300, -119, -45], "600 K": [-621, -423, -233, -102], "900 K": [-699, -501, -307, -145]}, "seebeck_coefficient_by_axis_microvolt_per_K": {"best conducting": {"300 K": [-578, -382, -202, -92], "600 K": [-710, -513, -320, -155], "900 K": [-768, -569, -373, -186]}, "second": {"300 K": [-616, -420, -237, -75], "600 K": [-705, -507, -310, -120], "900 K": [-743, -544, -346, -151]}, "third": {"300 K": [-606, -410, -236, -99], "600 K": [-720, -522, -327, -139], "900 K": [-758, -560, -362, -166]}}, "conductivity_over_relaxation_time_1e18_per_ohm_m_s": {"300 K": [0.022, 0.22, 2.0, 15], "600 K": [0.017, 0.17, 1.6, 14], "900 K": [0.014, 0.14, 1.4, 13]}, "conductivity_over_relaxation_time_by_axis_1e18_per_ohm_m_s": {"best conducting": {"300 K": [0.047, 0.46, 4.2, 28], "600 K": [0.034, 0.33, 3.3, 28], "900 K": [0.029, 0.29, 2.9, 27]}, "second": {"300 K": [0.012, 0.12, 1.2, 11], "600 K": [0.01, 0.1, 1.0, 8.6], "900 K": [0.0084, 0.084, 0.83, 7.1]}, "third": {"300 K": [0.0067, 0.067, 0.64, 6.1], "600 K": [0.0059, 0.059, 0.58, 5.4], "900 K": [0.0051, 0.051, 0.51, 4.7]}}, "fermi_level_above_the_conduction_band_bottom_eV": {"300 K": [-0.11, -0.05, 0.02, 0.13], "600 K": [-0.29, -0.17, -0.05, 0.1], "900 K": [-0.49, -0.31, -0.13, 0.07]}, "conductivity_mass_in_electron_masses": {"300 K": [1.3, 1.3, 1.4, 1.9], "600 K": [1.7, 1.7, 1.7, 2.0], "900 K": [2.0, 2.0, 2.0, 2.2]}, "seebeck_mass_in_electron_masses": {"300 K": [2.1, 2.1, 2.3, 3.1], "600 K": [2.7, 2.7, 2.7, 2.9], "900 K": [2.7, 2.7, 2.7, 2.6]}, "highest_power_factor_over_relaxation_time_1e10_W_per_m_K2_s": {"300 K": 12, "600 K": 30, "900 K": 41}, "doping_at_that_power_factor_per_cm3": {"300 K": 6e+20, "600 K": 9e+20, "900 K": 1e+21}, "seebeck_coefficient_at_that_power_factor_microvolt_per_K": {"300 K": -115, "600 K": -154, "900 K": -177}, "gap_of_these_bands_eV": 3.11}, "structure": {"cell": {"a": 10.508, "b": 6.895, "c": 8.115, "beta": 99.52}, "sites": [["Cs", "2a", 0, 0, 0], ["Cs", "2a", 0.0089, 0, 0.5127], ["Cs", "2a", 0.3316, 0, 0.3497], ["Cs", "2a", 0.6623, 0, 0.6506], ["Sb", "2a", 0.3585, 0, 0.8399], ["Sb", "2a", 0.6562, 0, 0.1825], ["O", "2a", 0.5419, 0, 0.9602], ["O", "4b", 0.0861, 0.2854, 0.287], ["O", "4b", 0.378, 0.2131, 0.6957]], "relaxed_in": "r²SCAN+rVV10", "starting_structure": "a calculated one from the Materials Project"}, "ground_state": {"method": "r²SCAN+rVV10", "program": "dft", "energy_above_hull_meV_per_atom": 11, "magnetic_order": "none"}, "notes_on_the_results": {"notes": ["The bands have a gap of 3.11 eV, against a gap of 3.13 eV without spin–orbit coupling.", "Within 0.3 eV of their bottom, the conduction bands have minima at Γ (one valley) and at a point near k = (0.11, 0, −0.31) (2 valleys, 0.24 eV higher). Here k is in the reciprocal axes of the conventional cell. Valleys with a barrier of under 15 meV between them count as one. Where two bands cross, the interpolation can make the crossing look like a valley.", "The sums count the calculated bands' states within 1.2 eV of the band edges, with BoltzTraP2's limit on the Fermi function's argument (fd._FD_XMAX) set to 60. For the second set, our script finds the mean squared velocity at each energy in bins of 0.005 meV, on up to eight randomly shifted k-meshes.", "BoltzTraP2 interpolated the bands from 816 k-points that symmetry leaves distinct, and misses further points near the edges by about 1 meV. The crystal's lattice planes lie up to 8.0 Å apart, so each k-point near a band edge was put on a line of 12 across the zone, at right angles to those planes. As a check, the sums were repeated with lines of half as many, and with a Fourier series that is smoother from one line to the next, each time with other random shifts. That changes the given tables of Seebeck coefficients and conductivities by 2% or less, with a coefficient's size taken as at least 86 μV/K and at most 500.", "The highest power factor is sought among the dopings of 10¹⁷ to 10²¹ per cm³ that give the coefficient the carriers' own sign, and leave the Fermi level within 0.5 eV of the gap. At 900 K it is still rising at one of those limits.", "The remaining notes are on the crystal's structure and ground state.", "The crystal lies 11 meV per atom above another structure of this formula, one built by analogy with a form of Rb₄Sb₂O₅, in space group Pnma."]}, "run_times": {"this_property": ["r²SCAN single point, 2 runs (11 atoms): 10 s (36 k-points) and 24 s (144 k-points) on 4 vCPUs (AMD EPYC).", "r²SCAN single point with band energies (11 atoms, 36 k-points, bands at 77 k-points): 11 s on 16 vCPUs (AMD EPYC).", "r²SCAN single point with band energies (11 atoms, 36 k-points, bands at 5 k-points): 10 s on 4 vCPUs (AMD EPYC).", "r²SCAN+SOC single point with band energies, 3 runs (11 atoms, 36 k-points): from 22 s (bands at 43 k-points) to 73 s (bands at 206 k-points) on 16 vCPUs (AMD EPYC), summing to 2.0 min.", "r²SCAN+SOC single point with band energies, 3 runs (11 atoms, 36 k-points, bands at 187 k-points): 98 s to 2.8 min each on 16 vCPUs (Intel Xeon), summing to 7.1 min.", "BoltzTraP2, band interpolation and Boltzmann transport, 3 runs (11 atoms, 20 bands): from 27 s to 44 s (both of those: 816 irreducible k-points) on 4 vCPUs (AMD EPYC), summing to 1.9 min.", "BoltzTraP2, band interpolation and search for valleys (11 atoms, 20 bands, 261 irreducible k-points): 3 s on 4 vCPUs (AMD EPYC).", "Together these used 2.6 vCPU-hours."]}}